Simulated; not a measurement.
{"series": "A free film of tetragonal (P4₂/nmc) ZrO2 with (101) faces, 5 layers of cations thick, bare", "what_changes": "the strain", "about": "These values are gathered from the members' own records, and the series may have further members that aren't given here. A pair of members is compared in the methods that have both. The methods disagree on it if two put it in opposite orders, each by more than any stated margin, and it's otherwise too close to tell if one is within that margin. Signs are counted likewise. A percentage is null where the mean size is within the margin. Agreement between methods doesn't show that they're right.", "quantities": [{"quantity": "the mean surface energy of its two faces, in J/m²", "methods_and_checks": ["Single points, in VASP unless another code is named, on r²SCAN+rVV10 structures that the learned potential PET-MAD searched, at 0 K with static nuclei. One-shot HSE06 is HSE06's energy and levels on r²SCAN+rVV10's orbitals, without self-consistency. r²SCAN+rVV10's bare surface energies, as means over Wulff shapes, against 17 measured on oxides, nearly all by calorimetry on powders: 28% off on average (our mark is 25%), and 7 are too large in size; the changes between them are 79% off (mark 50%), and 37 of 49 go the right way. This missed our marks. The measurements disagree too: monoclinic ZrO2 has 3.45 J/m² by its heat of solution (Radha et al., 2009), and 1.93 by that of adsorbing water (Drazin and Castro, 2015). r²SCAN+rVV10's shifts of the outer atoms, against 18 from diffraction on TiO2, Al2O3, MgO and ZnO: 64% off on average (our mark is 40%), and 12 are too large in size; 16 of 18 have the right sign. This missed our marks. A search with twice the effort, from another seed, found a lower form, by over 0.02 J/m², in 0 of 40 bare films that keep their phase. The largest gain was 0.00 J/m², or 0% of their mean surface energy. The records give the forms so found, but a film with no such start may have missed as much."], "members": [{"member": "at -3% biaxial strain", "r²SCAN+rVV10": 1.326, "r²SCAN": 1.179, "PBEsol": 1.048, "LDA": 1.082, "one-shot HSE06": 1.077}, {"member": "at -1.5% biaxial strain", "r²SCAN+rVV10": 1.358, "r²SCAN": 1.141, "PBEsol": 1.085, "LDA": 1.283, "one-shot HSE06": 1.051}, {"member": "at its crystal's own lattice", "r²SCAN+rVV10": 1.461, "r²SCAN": 1.239, "PBEsol": 1.191, "LDA": 1.411, "one-shot HSE06": 1.16}, {"member": "at +1.5% biaxial strain", "note": "A film that we count as having left this phase is 0.01 J/m² lower in r²SCAN+rVV10.", "r²SCAN+rVV10": 1.537, "r²SCAN": 1.309, "PBEsol": 1.248, "LDA": 1.477, "one-shot HSE06": 1.213}, {"member": "at +3% biaxial strain", "note": "A film that we count as having left this phase is 0.02 J/m² lower in r²SCAN+rVV10.", "r²SCAN+rVV10": 1.566, "r²SCAN": 1.34, "PBEsol": 1.268, "LDA": 1.49, "one-shot HSE06": 1.234}, {"member": "with its lattice free", "r²SCAN+rVV10": 1.318, "r²SCAN": 1.126, "PBEsol": 1.025, "LDA": 1.157, "one-shot HSE06": 1.002}], "agreement": {"margin": 0.02, "all methods": {"on_each_member's_sign": {"agree": 6, "disagree": 0}, "on_each_pair's_order": {"agree": 11, "disagree": 2, "too_close_to_tell": 2}}, "r²SCAN against r²SCAN+rVV10": {"on_each_member's_sign": {"agree": 6, "disagree": 0}, "on_each_pair's_order": {"agree": 12, "disagree": 1, "too_close_to_tell": 2}, "mean_difference": -0.205, "mean_absolute_difference_as_percent_of_the_mean_size": 14.4, "mean_absolute_difference_in_changes_between_members_as_percent_of_their_mean_size": 25.9}, "PBEsol against r²SCAN+rVV10": {"on_each_member's_sign": {"agree": 6, "disagree": 0}, "on_each_pair's_order": {"agree": 13, "disagree": 0, "too_close_to_tell": 2}, "mean_difference": -0.284, "mean_absolute_difference_as_percent_of_the_mean_size": 19.9, "mean_absolute_difference_in_changes_between_members_as_percent_of_their_mean_size": 10.7}, "LDA against r²SCAN+rVV10": {"on_each_member's_sign": {"agree": 6, "disagree": 0}, "on_each_pair's_order": {"agree": 13, "disagree": 0, "too_close_to_tell": 2}, "mean_difference": -0.111, "mean_absolute_difference_as_percent_of_the_mean_size": 7.8, "mean_absolute_difference_in_changes_between_members_as_percent_of_their_mean_size": 64.5}, "one-shot HSE06 against r²SCAN+rVV10": {"on_each_member's_sign": {"agree": 6, "disagree": 0}, "on_each_pair's_order": {"agree": 13, "disagree": 1, "too_close_to_tell": 1}, "mean_difference": -0.305, "mean_absolute_difference_as_percent_of_the_mean_size": 21.4, "mean_absolute_difference_in_changes_between_members_as_percent_of_their_mean_size": 24.9}}}, {"quantity": "the film's energy over the compound's usual crystal, in meV per cation", "methods_and_checks": ["Single points, in VASP unless another code is named, on r²SCAN+rVV10 structures that the learned potential PET-MAD searched, at 0 K with static nuclei. One-shot HSE06 is HSE06's energy and levels on r²SCAN+rVV10's orbitals, without self-consistency. r²SCAN+rVV10's bare surface energies, as means over Wulff shapes, against 17 measured on oxides, nearly all by calorimetry on powders: 28% off on average (our mark is 25%), and 7 are too large in size; the changes between them are 79% off (mark 50%), and 37 of 49 go the right way. This missed our marks. The measurements disagree too: monoclinic ZrO2 has 3.45 J/m² by its heat of solution (Radha et al., 2009), and 1.93 by that of adsorbing water (Drazin and Castro, 2015). r²SCAN+rVV10's shifts of the outer atoms, against 18 from diffraction on TiO2, Al2O3, MgO and ZnO: 64% off on average (our mark is 40%), and 12 are too large in size; 16 of 18 have the right sign. This missed our marks. A search with twice the effort, from another seed, found a lower form, by over 0.02 J/m², in 0 of 40 bare films that keep their phase. The largest gain was 0.00 J/m², or 0% of their mean surface energy. The records give the forms so found, but a film with no such start may have missed as much."], "members": [{"member": "at -3% biaxial strain", "r²SCAN+rVV10": 436.3, "r²SCAN": 401.0, "PBEsol": 370.7, "LDA": 383.8, "one-shot HSE06": 381.8}, {"member": "at -1.5% biaxial strain", "r²SCAN+rVV10": 444.6, "r²SCAN": 405.7, "PBEsol": 382.7, "LDA": 405.9, "one-shot HSE06": 392.4}, {"member": "at its crystal's own lattice", "r²SCAN+rVV10": 475.5, "r²SCAN": 431.3, "PBEsol": 416.7, "LDA": 455.2, "one-shot HSE06": 425.8}, {"member": "at +1.5% biaxial strain", "note": "A film that we count as having left this phase is 0.01 J/m² lower in r²SCAN+rVV10.", "r²SCAN+rVV10": 520.8, "r²SCAN": 468.9, "PBEsol": 457.5, "LDA": 513.4, "one-shot HSE06": 463.0}, {"member": "at +3% biaxial strain", "note": "A film that we count as having left this phase is 0.02 J/m² lower in r²SCAN+rVV10.", "r²SCAN+rVV10": 572.4, "r²SCAN": 513.9, "PBEsol": 505.7, "LDA": 576.9, "one-shot HSE06": 508.2}, {"member": "with its lattice free", "r²SCAN+rVV10": 434.9, "r²SCAN": 399.4, "PBEsol": 369.7, "LDA": 383.2, "one-shot HSE06": 380.9}], "agreement": {"margin": 3.0, "all methods": {"on_each_member's_sign": {"agree": 6, "disagree": 0}, "on_each_pair's_order": {"agree": 14, "disagree": 0, "too_close_to_tell": 1}}, "r²SCAN against r²SCAN+rVV10": {"on_each_member's_sign": {"agree": 6, "disagree": 0}, "on_each_pair's_order": {"agree": 14, "disagree": 0, "too_close_to_tell": 1}, "mean_difference": -44.1, "mean_absolute_difference_as_percent_of_the_mean_size": 9.2, "mean_absolute_difference_in_changes_between_members_as_percent_of_their_mean_size": 17.5}, "PBEsol against r²SCAN+rVV10": {"on_each_member's_sign": {"agree": 6, "disagree": 0}, "on_each_pair's_order": {"agree": 14, "disagree": 0, "too_close_to_tell": 1}, "mean_difference": -63.6, "mean_absolute_difference_as_percent_of_the_mean_size": 13.2, "mean_absolute_difference_in_changes_between_members_as_percent_of_their_mean_size": 5.4}, "LDA against r²SCAN+rVV10": {"on_each_member's_sign": {"agree": 6, "disagree": 0}, "on_each_pair's_order": {"agree": 14, "disagree": 0, "too_close_to_tell": 1}, "mean_difference": -27.7, "mean_absolute_difference_as_percent_of_the_mean_size": 6.1, "mean_absolute_difference_in_changes_between_members_as_percent_of_their_mean_size": 44.9}, "one-shot HSE06 against r²SCAN+rVV10": {"on_each_member's_sign": {"agree": 6, "disagree": 0}, "on_each_pair's_order": {"agree": 14, "disagree": 0, "too_close_to_tell": 1}, "mean_difference": -55.4, "mean_absolute_difference_as_percent_of_the_mean_size": 11.5, "mean_absolute_difference_in_changes_between_members_as_percent_of_their_mean_size": 9.2}}}, {"quantity": "the film's gap, in eV", "methods_and_checks": ["Single points, in VASP unless another code is named, on r²SCAN+rVV10 structures that the learned potential PET-MAD searched, at 0 K with static nuclei. One-shot HSE06 is HSE06's energy and levels on r²SCAN+rVV10's orbitals, without self-consistency. The crystals' ionisation energies in HSE06, one-shot or self-consistent, against 9 from photoemission on oxides and GaN: 7% off on average (our mark is 10%), and 3 are too large in size; the changes between them are 71% off (mark 50%), and 24 of 27 go the right way. This missed our marks. A search with twice the effort, from another seed, found a lower form, by over 0.02 J/m², in 0 of 40 bare films that keep their phase. The largest gain was 0.00 J/m², or 0% of their mean surface energy. The records give the forms so found, but a film with no such start may have missed as much. One-shot gaps are wider than self-consistent ones by 10% in TiO2, 32% in CeO2, and within 5% of them in our other compounds that had both."], "members": [{"member": "at -3% biaxial strain", "r²SCAN+rVV10": 4.35, "one-shot HSE06": 5.58}, {"member": "at -1.5% biaxial strain", "r²SCAN+rVV10": 4.28, "one-shot HSE06": 5.5}, {"member": "at its crystal's own lattice", "r²SCAN+rVV10": 4.22, "one-shot HSE06": 5.45}, {"member": "at +1.5% biaxial strain", "note": "A film that we count as having left this phase is 0.01 J/m² lower in r²SCAN+rVV10.", "r²SCAN+rVV10": 4.31, "one-shot HSE06": 5.53}, {"member": "at +3% biaxial strain", "note": "A film that we count as having left this phase is 0.02 J/m² lower in r²SCAN+rVV10.", "r²SCAN+rVV10": 4.21, "one-shot HSE06": 5.41}, {"member": "with its lattice free", "r²SCAN+rVV10": 4.33, "one-shot HSE06": 5.55}], "agreement": {"margin": 0.05, "one-shot HSE06 against r²SCAN+rVV10": {"on_each_member's_sign": {"agree": 6, "disagree": 0}, "on_each_pair's_order": {"agree": 8, "disagree": 0, "too_close_to_tell": 7}, "mean_difference": 1.22, "mean_absolute_difference_as_percent_of_the_mean_size": 28.5, "mean_absolute_difference_in_changes_between_members_as_percent_of_their_mean_size": 17.0}}}, {"quantity": "the crystal's ionisation energy through the film's faces, as their mean, in eV", "methods_and_checks": ["Single points, in VASP unless another code is named, on r²SCAN+rVV10 structures that the learned potential PET-MAD searched, at 0 K with static nuclei. One-shot HSE06 is HSE06's energy and levels on r²SCAN+rVV10's orbitals, without self-consistency. The crystals' ionisation energies in HSE06, one-shot or self-consistent, against 9 from photoemission on oxides and GaN: 7% off on average (our mark is 10%), and 3 are too large in size; the changes between them are 71% off (mark 50%), and 24 of 27 go the right way. This missed our marks. A search with twice the effort, from another seed, found a lower form, by over 0.02 J/m², in 0 of 40 bare films that keep their phase. The largest gain was 0.00 J/m², or 0% of their mean surface energy. The records give the forms so found, but a film with no such start may have missed as much. One-shot gaps are wider than self-consistent ones by 10% in TiO2, 32% in CeO2, and within 5% of them in our other compounds that had both."], "members": [{"member": "at -3% biaxial strain", "r²SCAN+rVV10": 7.85, "one-shot HSE06": 8.57}, {"member": "at -1.5% biaxial strain", "r²SCAN+rVV10": 7.68, "one-shot HSE06": 8.38}, {"member": "at its crystal's own lattice", "r²SCAN+rVV10": 7.58, "one-shot HSE06": 8.3}, {"member": "at +1.5% biaxial strain", "note": "A film that we count as having left this phase is 0.01 J/m² lower in r²SCAN+rVV10.", "r²SCAN+rVV10": 7.48, "one-shot HSE06": 8.18}, {"member": "at +3% biaxial strain", "note": "A film that we count as having left this phase is 0.02 J/m² lower in r²SCAN+rVV10.", "r²SCAN+rVV10": 7.33, "one-shot HSE06": 8.04}, {"member": "with its lattice free", "r²SCAN+rVV10": 7.73, "one-shot HSE06": 8.44}], "agreement": {"margin": 0.05, "one-shot HSE06 against r²SCAN+rVV10": {"on_each_member's_sign": {"agree": 6, "disagree": 0}, "on_each_pair's_order": {"agree": 14, "disagree": 0, "too_close_to_tell": 1}, "mean_difference": 0.71, "mean_absolute_difference_as_percent_of_the_mean_size": 9.3, "mean_absolute_difference_in_changes_between_members_as_percent_of_their_mean_size": 4.6}}}, {"quantity": "the mean surface stress, in N/m", "methods_and_checks": ["Single points, in VASP unless another code is named, on r²SCAN+rVV10 structures that the learned potential PET-MAD searched, at 0 K with static nuclei. One-shot HSE06 is HSE06's energy and levels on r²SCAN+rVV10's orbitals, without self-consistency. It hasn't been checked against measurements. A search with twice the effort, from another seed, found a lower form, by over 0.02 J/m², in 0 of 40 bare films that keep their phase. The largest gain was 0.00 J/m², or 0% of their mean surface energy. The records give the forms so found, but a film with no such start may have missed as much."], "members": [{"member": "at -3% biaxial strain", "r²SCAN+rVV10": -1.07}, {"member": "at -1.5% biaxial strain", "r²SCAN+rVV10": 4.52}, {"member": "at its crystal's own lattice", "r²SCAN+rVV10": 4.88}, {"member": "at +1.5% biaxial strain", "note": "A film that we count as having left this phase is 0.01 J/m² lower in r²SCAN+rVV10.", "r²SCAN+rVV10": 3.07}, {"member": "at +3% biaxial strain", "note": "A film that we count as having left this phase is 0.02 J/m² lower in r²SCAN+rVV10.", "r²SCAN+rVV10": 2.19}]}]}